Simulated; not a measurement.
{"formula": "LaTa2O5N", "space_group": "Pc", "property": "effective masses", "method": {"name": "r²SCAN without spin–orbit coupling or phonons, as the bare bands' conductivity masses, averaged over each edge's carriers at 300 K", "program": "The DFT code and BoltzTraP2 26.3.1", "known_error": "In our tests against HSE06 with spin–orbit coupling, r²SCAN's mean masses were 8% off for the electrons of 12 semiconductors and 13% off for the holes of nine, which were mostly too light."}, "notes": ["A carrier's mass is the harmonic mean over directions.", "The distance to the next band is the least at one k-point, among the states within 0.1 eV of the edge.", "Spin–orbit coupling on its heavy atoms can change the masses markedly.", "Coordinates of k are in the reciprocal axes of the conventional cell.", "The remaining notes are on the crystal's structure and ground state.", "The gap in r²SCAN is typically 20 to 30% too narrow, by our tests."], "caution": "The crystal's structure or ground state is in some doubt; see the notes after the results.", "structure": {"cell": {"a": 7.67, "b": 5.508, "c": 11.176, "beta": 90.03}, "sites": [["La", "2a", 0, 0.2054, 0], ["La", "2a", 0.488, 0.2918, 0.9261], ["Ta", "2a", 0.2442, 0.2084, 0.3212], ["Ta", "2a", 0.252, 0.2873, 0.6177], ["Ta", "2a", 0.7391, 0.2202, 0.3231], ["Ta", "2a", 0.7424, 0.2888, 0.6105], ["O", "2a", 0.1852, 0.3794, 0.1754], ["O", "2a", 0.2077, 0.4802, 0.4428], ["O", "2a", 0.2784, 0.0275, 0.4957], ["O", "2a", 0.4975, 0.3989, 0.5911], ["O", "2a", 0.6954, 0.1201, 0.7557], ["O", "2a", 0.71, 0.0271, 0.4926], ["O", "2a", 0.781, 0.4801, 0.4435], ["O", "2a", 0.8031, 0.3833, 0.176], ["O", "2a", 0.9926, 0.1049, 0.3475], ["O", "2a", 0.9917, 0.2085, 0.6102], ["N", "2a", 0.2946, 0.1234, 0.7608], ["N", "2a", 0.4962, 0.2974, 0.3213]], "relaxed_in": "r²SCAN", "starting_structure": "a calculated one from the Alexandria database"}, "values": {"electron_mass_mₑ": 1.2, "electron_masses_by_direction_mₑ": {"at 6° from the normal to the bc plane": 0.59, "at 6° from c": 1.6, "along b": 6.1}, "electron_density_of_states_mass_mₑ": 1.7, "effective_density_of_conduction_states_at_300_K_per_cm3": 5.6e+19, "conduction_bottom_at": "Γ", "distance_to_the_next_conduction_band_eV": 0.15, "hole_mass_mₑ": 2.9, "hole_masses_by_direction_mₑ": {"at 15° from the normal to the bc plane": 1.4, "at 15° from c": 4.0, "along b": 13}, "hole_density_of_states_mass_mₑ": 3.1, "effective_density_of_valence_states_at_300_K_per_cm3": 1.4e+20, "valence_top_at": "zone-boundary point k = (0.5, 0, 0)", "distance_to_the_next_valence_band_eV": 0.01}, "ground_state": {"method": "r²SCAN", "program": "dft", "energy_above_hull_meV_per_atom": 31, "magnetic_order": "none"}, "notes_on_the_results": {"notes": ["The remaining notes are on the crystal's structure and ground state.", "Another structure of this formula, one from the Materials Project in space group P2_1, lies 5 meV per atom below the crystal."]}, "run_times": {"this_property": ["r²SCAN single point with band energies, 6 runs (36 atoms, 24 k-points): from 25 s (bands at 66 k-points) to 4.2 min (bands at 320 k-points) on 16 vCPUs, summing to 14 min.", "BoltzTraP2, band interpolation and Boltzmann transport (36 atoms, 8 bands, 575 irreducible k-points): 24 s on 4 vCPUs (AMD EPYC).", "Together these used 3.8 vCPU-hours."]}}